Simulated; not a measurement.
{"formula": "Zr2Ni2GaBi", "space_group": "I-42d", "property": "surface energy and band edges", "of": {"face": "(1 1 2)", "terminations": ["Zr, with Zr at 0.12 Å and 2 Ni at 0.94 Å beneath it as cut", "GaBi, with 2 Ni at 0.88 Å beneath it as cut"]}, "method": {"name": "r²SCAN on a slab, with HSE06 for the band edges that are marked so", "program": "dft", "known_error": "In our tests on ten faces, ionisation energies were on average 0.4 eV off in HSE06 and 0.8 in r²SCAN, and up to 1.1 and 1.7 too low (MgO), and seven faces' affinities 0.3 and 0.4 eV off on average, and up to 0.9 and 1.2; the surface energy is untested."}, "notes": ["The slab has no spin, so any moment that Ni would take up at the face is left out.", "The band edges given are the crystal's own.", "The surface stress is rough: in our test on one face of a metal, it went from 0.8 to 1.9 N/m with the mesh and the thickness.", "The cut breaks 9.4 Zr–Bi (3.04 to 3.13 Å), 9.4 Zr–Ga (2.92 to 3.04 Å), 6.3 Zr–Ni (2.53 to 2.72 Å), 3.1 Ni–Bi (2.66 Å) and 3.1 Ni–Ga (2.59 Å) bonds per nm², for the two new faces together.", "The slab's two sides differ, so its energy and stress are their means, and any pair of numbers is in the order of the terminations.", "The slab is bare and stoichiometric. A learned potential (PET-OMat) chose its cut and starting positions, from which r²SCAN relaxed it, with its middle held. A reconstruction may have been missed.", "The remaining notes are on the crystal's structure and ground state.", "In an intermetallic compound, boride, carbide or silicide of a transition metal, the gap in r²SCAN can be too wide as well as too narrow."], "caution": "Some of these results are doubtful; see the notes after them.", "structure": {"cell": {"a": 6.074, "c": 12.105}, "sites": [["Zr", "8c", 0, 0, 0.2413], ["Ni", "8d", 0.2399, 0.25, 0.125], ["Ga", "4a", 0, 0, 0], ["Bi", "4b", 0, 0, 0.5]], "relaxed_in": "r²SCAN", "starting_structure": "a calculated one from the Open Quantum Materials Database", "slab": {"atoms": 60, "thickness_A": 17.5, "surface_cell": {"a": 7.42, "b": 8.59, "gamma": 90.0}}}, "values": {"mean_surface_energy_J_per_m2": 1.69, "ionisation_energy_eV": [3.53, 5.05], "electron_affinity_eV": [2.9, 4.42], "ionisation_energy_hse06_eV": [3.63, 5.08], "electron_affinity_hse06_eV": [3.04, 4.48], "work_function_eV": [3.25, 4.77], "mean_tensile_surface_stress_averaged_over_directions_N_per_m": 1.2, "outer_atoms_move_out_from_slab_middle_A": [{"Zr": -0.12}, {"Bi": 0.11, "Ga": -0.47}]}, "ground_state": {"method": "r²SCAN", "program": "dft", "energy_above_hull_meV_per_atom": 0, "magnetic_order": "none"}, "notes_on_the_results": {"notes": ["The slab has no gap, because its faces have states of their own or charge passes between them. Moments or a larger reconstruction could open a gap and lower the energy.", "HSE06 was run on a mesh that is coarse for a slab with no gap, so its band edges are less sure.", "The values leave out spin–orbit coupling, which takes the crystal's gap from 0.63 to 0.62 eV, and can move both band edges."]}, "run_times": {"this_property": ["The learned potential PET-OMat, first guess at the structure, which DFT may not use (12 atoms): 7 s on 4 vCPUs (Intel Xeon).", "The learned potential PET-OMat, screening and relaxations of candidate slabs, 3 runs (at most 128 atoms): from 45 s (1 face) to 3.1 min (13 faces) on 16 vCPUs, summing to 4.7 min.", "r²SCAN single point, 21 runs: from 32 s (24 atoms, 20 k-points, cell with vacuum) to 7.5 min (60 atoms, 56 k-points, cell with vacuum) on 16 vCPUs (Intel Xeon), summing to 41 min.", "r²SCAN single point, 7 runs: from 48 s (12 atoms, 150 k-points) to 2.4 min (24 atoms, 105 k-points) on 4 vCPUs (Intel Xeon), summing to 9.7 min.", "r²SCAN relaxation in a fixed cell, 13 runs (cell with vacuum): from 38 s (24 atoms, 16 k-points, 4 steps) to 3.6 min (60 atoms, 25 k-points, 4 steps) on 16 vCPUs (Intel Xeon), summing to 20 min.", "HSE06 single point with band energies (12 atoms, 75 k-points, bands at 3 k-points): 63 s on 16 vCPUs (Intel Xeon).", "r²SCAN single point with band energies (12 atoms, 75 k-points, bands at 1 k-point): 18 s on 4 vCPUs (Intel Xeon).", "r²SCAN single point with band energies, 2 runs (cell with vacuum): 1.7 min (36 atoms, 20 k-points, bands at 20 k-points) and 3.9 min (72 atoms, 15 k-points, bands at 14 k-points) on 16 vCPUs (Intel Xeon).", "HSE06 single point, 5 runs (cell with vacuum): from 1.8 min (24 atoms, 9 k-points) to 7.8 min (48 atoms, 6 k-points) on 16 vCPUs (Intel Xeon), summing to 23 min.", "Together these used 26 vCPU-hours.", "These runs were for 5 cuts of its faces together."]}}